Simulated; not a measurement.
{"formula": "Sc3HfRh4", "space_group": "R-3m", "property": "orbital make-up of the electronic states", "method": {"name": "r²SCAN, with Löwdin's projections of the states", "program": "our DFT code", "known_error": "In our tests on 61 crystals, our DFT code and VASP agreed within 0.05 eV on a centre and 1 point on a share nine times in ten, but another choice of orbitals often changes a share by 10 to 60% of itself, and typically moves a centre by 0.1 eV, or by 0.3 for an early metal's d and 0.7 for a metal's p."}, "notes": ["Our DFT code projects the states on free atoms' orbitals, made orthogonal by Löwdin's method, and our own script averages over energy, so counts and shares are approximate.", "A shell's centre is the mean energy of the middle 80% of its filled states, over all its element's atoms, and its marks are the means around their 10% and 90% points. Its count includes its share of the bonds, so a formally empty shell has one too.", "Energies are from the Fermi level, and states are counted down to −12 eV, or −17 for Sc 3d and Hf 5d. A shell may have gaps between its marks, so its centre is a mean and needn't be a level. Weight in a distant band can pull a mark far out, and the centre too.", "Densities of states are of both spins, and are converged to about 5%, except beside narrow peaks and in dips. Those at the Fermi level are averaged over about 0.1 eV, so beside a steep edge they take in its tail.", "The rest of the states lies in shells that aren't named, such as most elements' outer s, or in no orbital, as between the atoms. Most metals' empty p shells aren't projected on, so their neighbours' counts and shares take in part of that weight.", "The d shell of Sc is wide enough to take in part of the neighbours' states, so its weight in the filled states and at the Fermi level can be too high.", "These states are calculated without spin–orbit coupling, which would split Hf 5d."], "values": {"filled_shells": {"Sc 3d": {"electrons_per_atom": 1.8, "centre_eV": -2.91, "lower_mark_eV": -4.5, "upper_mark_eV": -0.8}, "Hf 5d": {"electrons_per_atom": 2.8, "centre_eV": -3.32, "lower_mark_eV": -4.7, "upper_mark_eV": -1.0}, "Rh 4d": {"electrons_per_atom": 8.4, "centre_eV": -3.2, "lower_mark_eV": -4.5, "upper_mark_eV": -1.9}}, "states_at_the_fermi_level_per_eV_per_atom": 0.59, "mean_states_per_eV_per_atom_in_ranges_from_the_fermi_level": {"−1.5 to 0 eV": 0.35, "−0.3 to 0 eV": 0.39, "0 to 0.3 eV": 0.75, "0 to 1.5 eV": 0.99}, "shares_at_the_fermi_level_percent": {"Rh 4d": 46, "Sc 3d": 25, "Hf 5d": 11, "the rest": 18}, "states_at_the_fermi_level_per_eV_per_atom_of_its_element": {"Sc 3d": 0.4, "Hf 5d": 0.52, "Rh 4d": 0.54}}, "structure": {"cell": {"a": 4.561, "c": 22.34}, "sites": [["Sc", "3a", 0, 0, 0], ["Sc", "6c", 0, 0, 0.2515], ["Hf", "3b", 0, 0, 0.5], ["Rh", "6c", 0, 0, 0.1267], ["Rh", "6c", 0, 0, 0.3766]], "relaxed_in": "r²SCAN", "starting_structure": "a calculated one from the Alexandria database"}, "ground_state": {"method": "r²SCAN", "program": "our DFT code", "energy_above_hull_meV_per_atom": 3, "magnetic_order": "none"}, "notes_on_the_results": {"notes": ["Within 1.5 eV of the Fermi level the density of states, per eV and atom and averaged over about 0.1 eV, is highest (1.59) at the upper end of that range. Within 1.5 eV of the Fermi level it is lowest (0.22) at −0.55 eV."]}, "run_times": {"this_property": ["Our DFT code, r²SCAN single point with density of states (8 atoms, 9×9×9 k-mesh, 17×17×17 k-mesh for the density of states): 30 s on 16 vCPUs (AMD EPYC)."]}}